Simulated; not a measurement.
{"formula": "SnNb2O6", "space_group": "R3m", "property": "electronic permittivity and Born charges", "method": {"name": "HSE06 perturbation theory, with the ions held, on the structure from r²SCAN", "program": "dft", "known_error": "In our tests of HSE06 on 19 crystals without moments, the electronic permittivity was typically 2% from the measured one, and at worst 35% too low."}, "notes": ["The indices and the reflectance, at normal incidence, hold well below the gap and above the vibrations, and the polarisability is by Clausius and Mossotti's relation. A single permittivity is a mean over directions, and the single index and the reflectance follow from the mean electronic permittivity. The principal indices are listed lowest first, and the birefringence is their spread.", "Tensors have x along a and y in the plane of a and b, and a Born tensor is that of the atom at its site's listed position, with a row for each direction of the field. An element's sites are numbered in the structure's order.", "The structure's stability wasn't tested in HSE06.", "The values leave out spin–orbit coupling.", "The remaining notes are on the crystal's structure and ground state.", "The gap in r²SCAN is typically 20 to 30% too narrow, by our tests."], "caution": "The crystal's structure or ground state is in some doubt; see the notes after the results.", "structure": {"cell": {"a": 10.583, "c": 11.589}, "sites": [["Sn", "3a", 0, 0, 0], ["Sn", "3a", 0, 0, 0.2716], ["Sn", "3a", 0, 0, 0.6116], ["Nb", "18c", 0.0169, 0.3383, 0.1366], ["O", "9b", 0.0892, 0.9108, 0.1287], ["O", "9b", 0.1554, 0.8446, 0.789], ["O", "9b", 0.1799, 0.8201, 0.5136], ["O", "9b", 0.2339, 0.7661, 0.1764], ["O", "18c", 0.0499, 0.381, 0.9837]], "relaxed_in": "r²SCAN", "starting_structure": "a guess, made by putting other elements into another crystal's structure, and relaxing or resizing it with learned potentials"}, "values": {"electronic_permittivity": 5.1, "refractive_index": 2.26, "principal_refractive_indices": [2.254, 2.26, 2.26], "birefringence": 0.006, "reflectance_below_the_gap": 0.149, "electronic_polarisability_Å3_per_formula_unit": 17.2, "electronic_permittivity_tensor": [[5.11, 0, 0], [0, 5.11, 0], [0, 0, 5.08]], "born_charges_e": [{"site": "Sn1", "mean": 2.82, "tensor": [[2.65, 0, 0], [0, 2.65, 0], [0, 0, 3.17]]}, {"site": "Sn2", "mean": 3.38, "tensor": [[3.35, 0, 0], [0, 3.35, 0], [0, 0, 3.45]]}, {"site": "Sn3", "mean": 3.01, "tensor": [[3.18, 0, 0], [0, 3.18, 0], [0, 0, 2.66]]}, {"site": "Nb", "mean": 7.32, "tensor": [[6.94, 0.54, -0.29], [0.17, 7.75, 0.72], [-0.01, -0.95, 7.25]]}, {"site": "O1", "mean": -2.92, "tensor": [[-3.67, 0.61, -0.25], [0.61, -2.96, 0.15], [0.05, -0.03, -2.13]]}, {"site": "O2", "mean": -3.2, "tensor": [[-2.75, -2.5, 0], [-2.5, -5.63, 0], [-0.13, 0.07, -1.22]]}, {"site": "O3", "mean": -3.0, "tensor": [[-2.6, -2.1, -0.15], [-2.1, -5.03, 0.08], [-0.27, 0.16, -1.37]]}, {"site": "O4", "mean": -2.97, "tensor": [[-3.61, 0.06, -1.18], [0.06, -3.54, 0.68], [-0.62, 0.36, -1.76]]}, {"site": "O5", "mean": -2.81, "tensor": [[-1.32, -0.24, 0.19], [-0.18, -1.54, 0.4], [-0.17, 0.46, -5.56]]}]}, "ground_state": {"method": "r²SCAN", "program": "dft", "energy_above_hull_meV_per_atom": 30, "magnetic_order": "none"}, "notes_on_the_results": {"notes": ["The remaining notes are on the crystal's structure and ground state.", "The crystal lies 30 meV per atom above another structure of this formula, a measured one (COD 9004194) in space group C2/c."]}, "run_times": {"this_property": ["HSE06 single point (27 atoms, 3×3×3 k-mesh): 40 s on 16 vCPUs (AMD EPYC).", "HSE06 DFPT permittivity and Born charges with their ground state (27 atoms, 3×3×3 k-mesh, further k-points of its own for the field's response): 96 s on 32 vCPUs (AMD EPYC).", "Together these used 62 vCPU-minutes."]}}